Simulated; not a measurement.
{"formula": "HgTe", "space_group": "F-43m", "property": "relaxed structure and ground state", "method": {"name": "r²SCAN0", "program": "dft", "in_general": "The crystal is relaxed with density functional theory in a plane-wave PAW code, using r²SCAN0, a hybrid of r²SCAN with a quarter of exact exchange, with spin. DFT starts from a learned potential's guess (PET-MAD or PET-OMat) where that lies near the starting structure, and from the starting structure too where the guess goes far. A few collinear magnetic orders are tried wherever a moment survives, and the relaxation keeps the starting symmetry unless such an order lowers it. All this is at 0 K, for perfectly ordered crystals, without zero-point energy, spin–orbit coupling, a Hubbard U or long-range dispersion forces. Here r²SCAN relaxes each crystal first and searches its magnetic orders. r²SCAN0 then relaxes it again on a coarser k-mesh, and its energy is corrected to the usual mesh by the change that r²SCAN shows between the two. In HSE06, where we tested it, that leaves an error of about 2 meV per atom in an insulator, and up to 20 in a metal. Where both functionals give a crystal no moments and a gap of over 0.15 eV, and r²SCAN shows that the coarser mesh displaces its structure, that is corrected in the same way.", "caveats": ["Spin–orbit coupling, which is left out, may narrow this gap. In our tests on 257 tellurides, pooled over methods from PBE and r²SCAN to hybrids and G₀W₀, it took 0.2 eV off the gap in the median, and up to 0.6."]}, "caution": "Some of these results are doubtful; see the notes after them.", "values": {"volume_Å3_per_atom": 34.63, "density_g_per_cm3": 7.87, "formation_energy_eV_per_atom": -0.307, "band_gap_eV": 0.64, "least_direct_gap_eV": 0.64, "magnetic_order": "none"}, "structure": {"cell": {"a": 6.519}, "sites": [["Hg", "4a", 0, 0, 0], ["Te", "4c", 0.25, 0.25, 0.25]], "relaxed_in": "r²SCAN0", "starting_structure": "a measured one from the Crystallography Open Database", "before_relaxation": {"space_group": "F-43m", "cell": {"a": 6.46}, "sites": [["Hg", "4a", 0, 0, 0], ["Te", "4c", 0.25, 0.25, 0.25]]}}, "measured": ["Measured at an unlisted temperature: a = 6.460 Å (Delves and Lewis, Journal of Physics and Chemistry of Solids 24, 549, 1963; COD 1537778). The relaxed volume is 2.8% larger."], "notes_on_the_results": {"notes": ["Relaxed HgTe: space group F-43m, 2 atoms in the primitive cell, 34.63 Å³ per atom, 7.87 g/cm³", "Neighbours: Hg has 4 Te at 2.82 Å [HgTe₄ tetrahedron]. Te has 4 Hg at 2.82 Å.", "Formation energy: −0.307 eV per atom, from bcc Hg (space group Im-3m; r²SCAN0 puts this form 18 meV per atom lower than α-Hg) and trigonal Te (space group P3_121).", "Magnetism: no moments. No lower state with moments came from a search in r²SCAN.", "r²SCAN had relaxed the crystal to 35.49 Å³ per atom.", "Band gap (r²SCAN0): 0.64 eV, direct, at Γ. Spin–orbit coupling, which is left out, may narrow this gap. In our tests on 257 tellurides, pooled over methods from PBE and r²SCAN to hybrids and G₀W₀, it took 0.2 eV off the gap in the median, and up to 0.6. On this structure r²SCAN has no gap. r²SCAN0 is meant for wide gaps. In our tests, those that it put under 5 eV were 0.8 eV too wide on average."], "on_the_method": {"caveats": ["On this structure r²SCAN has no gap. r²SCAN0 is meant for wide gaps. In our tests, those that it put under 5 eV were 0.8 eV too wide on average."]}}, "run_times": {"this_calculation": ["r²SCAN single point, 6 runs (2 atoms): from 4 s (5×5×5 k-mesh, spin-polarised) to 22 s (9×9×9 k-mesh, spin-polarised, light settings) on 4 vCPUs (Intel Xeon), summing to 78 s.", "r²SCAN relaxation, 2 runs (2 atoms): 16 s (11×11×11 k-mesh, 4 steps) and 30 s (14×14×14 k-mesh, 2 steps) on 4 vCPUs (Intel Xeon).", "r²SCAN0 relaxation (2 atoms, 9×9×9 k-mesh, 6 steps): 6.7 min on 16 vCPUs (Intel Xeon).", "r²SCAN single point with band energies, 3 runs (2 atoms, 9×9×9 k-mesh): from 3 s (bands at 2 k-points) to 12 s (bands at 332 k-points) on 4 vCPUs (Intel Xeon), summing to 21 s.", "r²SCAN0 single point (2 atoms, 6×6×6 k-mesh): 7 s on 16 vCPUs (Intel Xeon).", "r²SCAN0 single point with band energies (2 atoms, 6×6×6 k-mesh, bands at 2 k-points): 26 s on 16 vCPUs (Intel Xeon).", "Together these used 2.1 vCPU-hours."]}}